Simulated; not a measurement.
{"series": "CCHCHCHO* → CCHCHCO* + H*, on the clean faces of conductors", "what_changes": "the face", "about": "These values are gathered from the members' own records, and the series may have further members that aren't given here. A pair of members is compared in the methods that have both. The methods disagree on it if two put it in opposite orders, each by more than any stated margin, and it's otherwise too close to tell if one is within that margin. Signs are counted likewise. A percentage is null where the mean size is within the margin. Agreement between methods doesn't show that they're right.", "quantities": [{"quantity": "the reaction's energy, in eV", "methods_and_checks": ["Plane-wave PAW DFT. rev-vdW-DF2 made the structures and vibrations, from starts that learned potentials proposed, and r²SCAN+rVV10, optB88-vdW and RPBE are single points on those structures. optB88-vdW is close kin to rev-vdW-DF2, so their agreement shows little, and RPBE has no dispersion, so it binds large fragments too weakly. A star marks what is adsorbed. Each fragment is alone in its cell on a clean face, where a film that grows is crowded and rough. Energies are electronic, with no zero-point energy unless they say so. Against 9 binding energies of H, O and small molecules on Ru, Rh and Ir, derived from measurements, the mean absolute error was 0.33 eV (29% of the mean size) in rev-vdW-DF2, 0.49 (43%) in r²SCAN+rVV10, 0.33 (29%) in optB88-vdW and 0.29 (25%) in RPBE. In rev-vdW-DF2, all of them were too strong. RPBE's error is mostly that of NH₃ and two alkanes, which it binds too weakly or not at all. In rev-vdW-DF2, 7 differences between them of over 0.2 eV (0.61 on average) were 25% off, and 100% had the right sign. So rev-vdW-DF2 missed our pass mark (0.2 eV and 25%, with differences under 50% off and 85% right in sign). Trends between faces are barely tested. No measured case had a halogen, a precursor or a large ligand, or was on Mo or a compound."], "members": [{"member": "Pt(111)", "rev-vdW-DF2": -0.46, "r²SCAN+rVV10": -0.4, "optB88-vdW": -0.5, "RPBE": -0.77}, {"member": "Ru(10-11)", "rev-vdW-DF2": -0.43, "r²SCAN+rVV10": -0.54, "optB88-vdW": -0.35, "RPBE": -0.37}, {"member": "W(110)", "rev-vdW-DF2": -0.66, "r²SCAN+rVV10": -0.83, "optB88-vdW": -0.6, "RPBE": -0.66}], "agreement": {"margin": 0.05, "all methods but RPBE": {"on_each_member's_sign": {"agree": 3, "disagree": 0}, "on_each_pair's_order": {"agree": 2, "disagree": 1}}, "all methods": {"on_each_member's_sign": {"agree": 3, "disagree": 0}, "on_each_pair's_order": {"agree": 1, "disagree": 2}}, "r²SCAN+rVV10 against rev-vdW-DF2": {"on_each_member's_sign": {"agree": 3, "disagree": 0}, "on_each_pair's_order": {"agree": 2, "disagree": 0, "too_close_to_tell": 1}, "mean_difference": -0.0733, "mean_absolute_difference_as_percent_of_the_mean_size": 21.9, "mean_absolute_difference_in_changes_between_members_as_percent_of_their_mean_size": 100.0}, "optB88-vdW against rev-vdW-DF2": {"on_each_member's_sign": {"agree": 3, "disagree": 0}, "on_each_pair's_order": {"agree": 2, "disagree": 0, "too_close_to_tell": 1}, "mean_difference": 0.0333, "mean_absolute_difference_as_percent_of_the_mean_size": 11.6, "mean_absolute_difference_in_changes_between_members_as_percent_of_their_mean_size": 52.2}, "RPBE against rev-vdW-DF2": {"on_each_member's_sign": {"agree": 3, "disagree": 0}, "on_each_pair's_order": {"agree": 1, "disagree": 1, "too_close_to_tell": 1}, "mean_difference": -0.0833, "mean_absolute_difference_as_percent_of_the_mean_size": 23.9, "mean_absolute_difference_in_changes_between_members_as_percent_of_their_mean_size": 160.9}}}, {"quantity": "the barrier, as the rise from the reactants to the highest of them, the top and the products, in eV", "methods_and_checks": ["Plane-wave PAW DFT. rev-vdW-DF2 made the structures and vibrations, from starts that learned potentials proposed, and r²SCAN+rVV10, optB88-vdW and RPBE are single points on those structures. optB88-vdW is close kin to rev-vdW-DF2, so their agreement shows little, and RPBE has no dispersion, so it binds large fragments too weakly. A star marks what is adsorbed. Each fragment is alone in its cell on a clean face, where a film that grows is crowded and rough. Energies are electronic, with no zero-point energy unless they say so. Against 15 barriers of small molecules on Ru, Rh, Ir and NiAl, derived from measurements (three are those of functionals that match molecular beams, one of them RPBE), the mean absolute error was 0.41 eV (46% of the mean size) in rev-vdW-DF2, 0.50 (55%) in r²SCAN+rVV10, 0.35 (39%) in optB88-vdW and 0.16 (18%) in RPBE. On average rev-vdW-DF2 put the 7 from the gas 0.56 eV (77%) too low, the 5 splittings on the surface 0.29 eV (31%) too low and the 3 recombinations 0.28 eV (22%) too high. In rev-vdW-DF2, 29 differences between them of over 0.2 eV (0.87 on average) were 58% off, and 86% had the right sign. So rev-vdW-DF2 missed our pass mark (0.2 eV and 25%, with differences under 50% off and 85% right in sign). RPBE met it. Trends between faces are barely tested. No measured case had a halogen, a precursor or a large ligand, or was on Mo or a silicide."], "members": [{"member": "Pt(111)", "rev-vdW-DF2": 0.45, "r²SCAN+rVV10": 0.5, "optB88-vdW": 0.51, "RPBE": 0.36}, {"member": "Ru(10-11)", "rev-vdW-DF2": 0.31, "r²SCAN+rVV10": 0.25, "optB88-vdW": 0.39, "RPBE": 0.37}, {"member": "W(110)", "rev-vdW-DF2": 0.35, "r²SCAN+rVV10": 0.27, "optB88-vdW": 0.44, "RPBE": 0.37}], "agreement": {"margin": 0.05, "all methods but RPBE": {"on_each_member's_sign": {"agree": 3, "disagree": 0}, "on_each_pair's_order": {"agree": 2, "disagree": 0, "too_close_to_tell": 1}}, "all methods": {"on_each_member's_sign": {"agree": 3, "disagree": 0}, "on_each_pair's_order": {"agree": 0, "disagree": 0, "too_close_to_tell": 3}}, "r²SCAN+rVV10 against rev-vdW-DF2": {"on_each_member's_sign": {"agree": 3, "disagree": 0}, "on_each_pair's_order": {"agree": 2, "disagree": 0, "too_close_to_tell": 1}, "mean_difference": -0.03, "mean_absolute_difference_as_percent_of_the_mean_size": 17.1, "mean_absolute_difference_in_changes_between_members_as_percent_of_their_mean_size": 92.9}, "optB88-vdW against rev-vdW-DF2": {"on_each_member's_sign": {"agree": 3, "disagree": 0}, "on_each_pair's_order": {"agree": 2, "disagree": 0, "too_close_to_tell": 1}, "mean_difference": 0.0767, "mean_absolute_difference_as_percent_of_the_mean_size": 20.7, "mean_absolute_difference_in_changes_between_members_as_percent_of_their_mean_size": 21.4}, "RPBE against rev-vdW-DF2": {"on_each_member's_sign": {"agree": 3, "disagree": 0}, "on_each_pair's_order": {"agree": 0, "disagree": 0, "too_close_to_tell": 3}, "mean_difference": -0.00333, "mean_absolute_difference_as_percent_of_the_mean_size": 15.3, "mean_absolute_difference_in_changes_between_members_as_percent_of_their_mean_size": 107.1}}}]}